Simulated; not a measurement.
{"fragment": "Al(C2H5)", "formula": "AlC2H5", "face": "IrAl(110)", "about": "Part of a network of reactions for the thermal atomic layer deposition of IrAl on itself. The slab was cut from the crystal at rev-vdW-DF2's lattice (a = 3.006 Å), and is 6.5 Å thick, with its lowest 50% of atoms held and Al and Ir outermost. In rev-vdW-DF2 it had the lowest surface energy, by only 1 to 3%, of 8 endings of 5 low-index faces that aren't polar, each in its smallest cell, at chemical potentials midway between those of the film's equilibria with its two neighbouring solids. In rev-vdW-DF2's tests of this slab with Cl, CO and an adatom, a finer k-mesh than the energies' moved an energy of adsorption by up to 0.04 eV (2.2%), a wider cell (where the site was the same) by 0.02 eV (1.0%), and more held layers by 0.08 eV (4.1%), where the percentages are of those energies' mean size.", "method": "Plane-wave PAW DFT. rev-vdW-DF2 made the structures and vibrations, from starts that learned potentials proposed, and r²SCAN+rVV10, optB88-vdW and RPBE are single points on those structures. optB88-vdW is close kin to rev-vdW-DF2, so their agreement shows little, and RPBE has no dispersion, so it binds large fragments too weakly. A star marks what is adsorbed. Each fragment is alone in its cell on a clean face, where a film that grows is crowded and rough. Energies are electronic, with no zero-point energy unless they say so. The slab is Al32Ir32, with its lowest 32 atoms held, in a cell of 1.02 nm² by 25 Å, with a dipole correction. Its k-mesh is 2×2 shifted for structures and 3×3 for energies, which are extrapolated from a Gaussian smearing of 0.2 eV. Each energy had a search for lower electronic states. rev-vdW-DF2's also tested for a magnet, and the other methods have spin only where it found one. Free molecules and solids were relaxed in rev-vdW-DF2 too, in cells and meshes of their own, and each method has one cutoff for them and the slab. Atoms count as bonded within 1.22 times the sum of their covalent radii plus 0.1 Å, and hollows of different stacking aren't told apart. Wavenumbers are with the slab held still, so by the reduced mass the stretch of a bond to one of its atoms is too low, by up to about half where that atom is much the lighter.", "search": "The learned potential PET-MAD relaxed 112 starts, which were made by docking it at random sites. It then tried 64 changes to the lowest. Another learned potential relaxed 144 more starts. DFT relaxed 5 of the proposed structures.", "known_errors": ["Against 9 binding energies of H, O and small molecules on Ru, Rh and Ir, derived from measurements, the mean absolute error was 0.33 eV (29% of the mean size) in rev-vdW-DF2, 0.49 (43%) in r²SCAN+rVV10, 0.33 (29%) in optB88-vdW and 0.29 (25%) in RPBE. In rev-vdW-DF2, all of them were too strong. RPBE's error is mostly that of NH₃ and two alkanes, which it binds too weakly or not at all. In rev-vdW-DF2, 7 differences between them of over 0.2 eV (0.61 on average) were 25% off, and 100% had the right sign. So rev-vdW-DF2 missed our pass mark (0.2 eV and 25%, with differences under 50% off and 85% right in sign). Trends between faces are barely tested. No measured case had a halogen, a precursor or a large ligand, or was on Mo or a compound.", "In all 26 whole reactions that were checked against tabulated enthalpies (of metal halides, carbonyls and RuO₄), all four methods put the way from the gaseous precursor to the film too far uphill, by a mean 1.6 to 1.9 eV a molecule (47% to 57% of the mean size). Their spread doesn't show this error, and how it's shared among the steps is unknown.", "A random 75 early fragments were searched again, about three times as hard and from another seed. In rev-vdW-DF2 that found a state over 0.1 eV lower (3% of a mean formation energy) in 6 of them, by at most 0.8 eV. The larger ones among them had had about 50 to 65 starts on PET-MAD, where later ones have 112."], "first_starts_that_became_something_else_on_PET-MAD": {"Al* + C2H5*": 5}, "formation_energy_eV": {"reaction": "Al(solid) + 2 CH4(g) → Al(C2H5)* + 1.5 H2(g)", "rev-vdW-DF2": -0.55, "r²SCAN+rVV10": -0.59, "optB88-vdW": -0.64, "RPBE": -0.06, "range": "0.58 eV, 126% of their mean size (0.09 eV without RPBE)", "signs": "agree"}, "in_rev-vdW-DF2": {"bonded": "Al to 2 Al and 2 Ir", "bonds_to_the_slab_Å": {"Al1–Ir(s)": [2.47, 2.47], "Al1–Al(s)": [2.9, 2.91]}, "own_bonds_Å": {"Al1–C2": 1.96, "C2–H3": 1.1, "C2–H4": 1.1, "C2–C5": 1.54, "C5–H6": 1.1, "C5–H7": 1.1, "C5–H8": 1.1}, "bader_charge_e": 1.24, "bader_charges_e": {"Al1": 1.92, "C2": -0.68, "H3": -0.0, "H4": -0.0, "C5": 0.04, "H6": -0.01, "H7": -0.01, "H8": -0.01}, "work_function_eV": {"clean": 5.22, "with_it": 4.81}, "d_band_centre_of_the_bonded_atoms_when_clean_eV": -1.69, "largest_move_of_a_slab_atom_Å": 0.12, "wavenumbers_cm-1": "13i 49 66 136 154 220 224 297 578 619 896 928 976 1161 1208 1368 1389 1445 1455 2916 2927 2956 2984 2995", "structure_Å": "Al1 0.00 0.00 1.81; C2 -0.03 -0.15 3.76; H3 -0.75 0.59 4.14; H4 0.96 0.17 4.15; C5 -0.38 -1.57 4.26; H6 0.35 -2.31 3.92; H7 -1.37 -1.89 3.88; H8 -0.41 -1.61 5.36; Al(s) -1.80 1.28 -0.10; Al(s) 1.79 -1.26 -0.10; Ir(s) -0.87 -1.22 -0.16; Ir(s) 0.86 1.23 -0.15"}, "run_times": ["a search for a fragment's poses with the learned potential PET-MAD (72 atoms): 413 s on 16 vCPUs (Intel Xeon).", "relaxations with a learned potential, and not DFT (72 atoms): 22 s on one shared H100.", "rev-vdW-DF2 relaxation of a slab, 6 runs (64 to 72 atoms): 18 to 142 s each on 16 vCPUs (AMD EPYC).", "rev-vdW-DF2 single point on a slab, with a search for lower electronic states, 3 runs (64 to 72 atoms): 13 to 243 s each on 16 vCPUs (AMD EPYC).", "r²SCAN+rVV10 single point on a slab, with a search for lower electronic states, 2 runs (64 to 72 atoms): 79 to 316 s each on 16 vCPUs (AMD EPYC, Intel Xeon).", "optB88-vdW single point on a slab, with a search for lower electronic states, 2 runs (64 to 72 atoms): 30 to 132 s each on 16 vCPUs (AMD EPYC, Intel Xeon).", "RPBE single point on a slab, with a search for lower electronic states, 2 runs (64 to 72 atoms): 19 to 32 s each on 16 vCPUs (AMD EPYC).", "rev-vdW-DF2 force constants of an adsorbate by finite differences in the DFT code, 2 runs (72 atoms): 258 to 727 s each on 16 vCPUs (AMD EPYC, Intel Xeon)."]}